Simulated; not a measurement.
{"material": "a (110) superlattice of rock-salt MgO and CaO, with 3 and 1 planes of cations in turn, stress-free", "wanted": "its energy against competing phases", "series": ["a (110) superlattice of rock-salt MgO and another oxide, with 3 and 1 planes of cations in turn, stress-free: that oxide changes", "a (hkl) superlattice of rock-salt MgO and CaO, with 3 and 1 planes of cations in turn, stress-free: the layers' plane changes", "a (110) superlattice of rock-salt MgO and CaO, stress-free: the number of planes of each changes"], "method": "Plane-wave PAW DFT in VASP 6.6.1 (a patched build, r10), at 0 K and without spin, in a neutral periodic cell, Mg₆Ca₂O₈. It has a cutoff of 600 eV, mostly the GW potentials, a correction for Pulay stress, and 24 k-points, moved a quarter of a step off Γ. The learned potential PET-MAD searched for distortions from 34 shaken starts, and PBEsol relaxed its lowest minimum. Each functional relaxed the atoms and the lattice itself, and went on downhill wherever a vibration at Γ was unstable, alone or with a strain, whose stiffness was taken from the learned potential. So only distortions with this cell's period were tried. Each other phase has its own search and relaxations, in a cell and on a k-mesh of its own. HSE06's energies are for the r²SCAN+rVV10 structures, as PBEsol's on a fine k-mesh plus the hybrid's change from it on a coarse one.", "definitions": "A formula unit is that of the undoped host, MgO, with its share of any added or missing atoms. Energies have no zero-point or thermal part, and no surfaces. A cell's framework is the bonds of the cations on Mg's sites, up to 1.3 times each one's mean length. The cell counts as its phase while it keeps most of the ideal framework's bonds, gains few others, and keeps roughly its shape, so it may be tilted, distorted, or rebuilt around a dopant. Coordinations are Hoppe's effective ones. Other compounds of these elements, which weren't tried, may lie lower.", "known_errors": ["Against measurements, where the first method is judged by marks that were set beforehand.", "Whether (Be,Mg)O films grow as rock salt or as wurtzite, in r²SCAN+rVV10, PBEsol, the LDA and HSE06: it's right in 2, 2, 2 and 2 of 2 (mark 100%). That passes.", "No superlattice has a check against measurements.", "No energy of splitting has a check against measurements.", "In four cases, finer k-meshes moved these energies by up to 1.5 meV per formula unit (6% of that difference), and HSE06's by up to 4 meV (1% of that one).", "The learned potential slightly favours polar forms. Of the first 135 cells that were searched again from another seed, two ended lower, by 1 and 4 meV per formula unit. "], "a_formula_unit_could_split_into": {"rock-salt MgO": 0.75, "rock-salt CaO": 0.25}, "its energy over the compounds into which it could split, in meV per formula unit": {"r²SCAN+rVV10": 209.3, "PBEsol": 172.2, "LDA": 180.4, "HSE06": 202.7, "methods_agree_on_the_sign": "yes"}, "each_phase_in_r²SCAN+rVV10": {"rock-salt": {"space_group": "Pmmm", "a_b_c_A": [4.343, 4.343, 4.407], "volume_per_formula_unit_A3": 20.78, "mean_bond_A_and_coordination": {"Mg": [2.153, 5.9], "Ca": [2.249, 6.0]}, "framework's_bonds": {"ideal": 48, "lost": 0, "new": 0}, "largest_shift_from_an_ideal_site_A": 0.15, "HSE06_gap_eV": 5.85}, "rock-salt MgO": {"space_group": "Fm-3m", "a_b_c_A": [4.187, 4.187, 4.187], "volume_per_formula_unit_A3": 18.35, "mean_bond_A_and_coordination": {"Mg": [2.093, 6.0]}, "framework's_bonds": {"ideal": 48, "lost": 0, "new": 0}, "largest_shift_from_an_ideal_site_A": 0.0, "HSE06_gap_eV": 6.66}, "rock-salt CaO": {"space_group": "Fm-3m", "a_b_c_A": [4.777, 4.777, 4.777], "volume_per_formula_unit_A3": 27.25, "mean_bond_A_and_coordination": {"Ca": [2.388, 6.0]}, "framework's_bonds": {"ideal": 48, "lost": 0, "new": 0}, "largest_shift_from_an_ideal_site_A": 0.0, "HSE06_gap_eV": 5.34}}, "run_times": ["a search with the learned potential PET-MAD, 3 runs (16 atoms): 26 to 34 s each on 16 vCPUs (AMD EPYC).", "PBEsol relaxation in VASP, 6 runs (16 atoms): 27 to 160 s each on 16 vCPUs (AMD EPYC, Intel Xeon).", "PBEsol forces on displaced atoms in VASP, 3 runs (16 atoms): 86 to 441 s each on 16 vCPUs (AMD EPYC).", "r²SCAN+rVV10 relaxation in VASP, 3 runs (16 atoms): 439 to 951 s each on 16 vCPUs (AMD EPYC).", "PBEsol permittivity and Born charges by perturbation theory in VASP, 4 runs (16 atoms): 111 to 528 s each on 16 vCPUs (AMD EPYC, Intel Xeon).", "r²SCAN+rVV10 forces on displaced atoms in VASP, 4 runs (16 atoms): 371 to 694 s each on 16 vCPUs (AMD EPYC).", "r²SCAN+rVV10 relaxation under constant forces in VASP (16 atoms): 286 s on 16 vCPUs (Intel Xeon).", "r²SCAN+rVV10 levels on a fine mesh in VASP (16 atoms): 199 s on 16 vCPUs (AMD EPYC).", "PBEsol relaxation under constant forces in VASP (16 atoms): 63 s on 16 vCPUs (AMD EPYC).", "PBEsol levels on a fine mesh in VASP, 4 runs (16 atoms): 38 to 185 s each on 16 vCPUs (AMD EPYC, Intel Xeon).", "LDA relaxation in VASP, 3 runs (16 atoms): 36 to 184 s each on 16 vCPUs (AMD EPYC, Intel Xeon).", "LDA forces on displaced atoms in VASP, 3 runs (16 atoms): 42 to 195 s each on 16 vCPUs (AMD EPYC).", "LDA permittivity and Born charges by perturbation theory in VASP (16 atoms): 184 s on 16 vCPUs (AMD EPYC).", "LDA relaxation under constant forces in VASP (16 atoms): 76 s on 16 vCPUs (AMD EPYC).", "LDA levels on a fine mesh in VASP (16 atoms): 96 s on 16 vCPUs (AMD EPYC).", "HSE06 single point in VASP, 3 runs (16 atoms): 140 to 238 s each on 32 vCPUs (AMD EPYC, Intel Xeon).", "dielectric-dependent hybrid single point in VASP (16 atoms): 120 s on 32 vCPUs (AMD EPYC)."]}